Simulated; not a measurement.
{"formula": "SrLaAgTe2Se", "space_group": "Cmcm", "property": "dielectric response", "method": {"name": "r²SCAN perturbation theory for the field, and r²SCAN+rVV10 finite displacements for the vibrations, at 0 K", "program": "dft", "known_error": "In our tests against measurements, in r²SCAN, electronic permittivities over 5, in transition metals' compounds, were typically 16% too high (12 crystals), and static ones under 20 in those compounds were 13% off (10, mostly measured at room temperature)."}, "notes": ["In our tests on crystals that have gaps under 1.5 eV and no Pb or Bi, the electronic permittivity was up to 40% off.", "The indices and the reflectance, at normal incidence, hold well below the gap and above the vibrations, and the polarisability is by Clausius and Mossotti's relation. A single permittivity is a mean over directions, and the single index and the reflectance follow from the mean electronic permittivity. The principal indices are listed lowest first, and the birefringence is their spread.", "Tensors have x along a and y in the plane of a and b, and a Born tensor is that of the atom at its site's listed position, with a row for each direction of the field.", "The listed frequencies are harmonic, at Γ and transverse, with each degenerate set given once. Stability away from Γ wasn't calculated.", "The values leave out spin–orbit coupling.", "The remaining notes are on the crystal's structure and ground state.", "r²SCAN+rVV10 puts Cu's and Ag's filled d levels too high, so such a compound's gap is typically 0.6 to 1.1 eV too narrow, and can close.", "With spin–orbit coupling a gap in r²SCAN+rVV10 is usually too narrow, so it needn't be nearer the real one than the gap without."], "values": {"static_permittivity": 15.4, "electronic_permittivity": 7.58, "ionic_permittivity": 7.81, "refractive_index": 2.75, "principal_refractive_indices": [2.729, 2.743, 2.786], "birefringence": 0.057, "reflectance_below_the_gap": 0.218, "electronic_polarisability_Å3_per_formula_unit": 29.9, "static_permittivity_tensor": [[15.3, 0, 0], [0, 14.1, 0], [0, 0, 16.8]], "electronic_permittivity_tensor": [[7.76, 0, 0], [0, 7.52, 0], [0, 0, 7.44]], "born_charges_e": [{"site": "Ag", "mean": 0.67, "tensor": [[0.78, 0, 0], [0, 0.72, 0], [0, 0, 0.5]]}, {"site": "Sr", "mean": 2.87, "tensor": [[2.63, 0, 0], [0, 3.22, 0], [0, 0, 2.76]]}, {"site": "La", "mean": 3.83, "tensor": [[4.42, 0, 0], [0, 2.9, -0.51], [0, -0.16, 4.16]]}, {"site": "Te", "mean": -2.36, "tensor": [[-2.69, 0, 0], [0, -2.3, 0.27], [0, 0.48, -2.08]]}, {"site": "Se", "mean": -2.64, "tensor": [[-2.44, 0, 0], [0, -2.23, 0], [0, 0, -3.25]]}], "infrared_active_frequencies_cm-1": [43, 59, 66, 73, 82, 87, 96, 112, 113, 116, 132, 140, 141, 144, 149, 153], "permittivity_that_each_adds": [0.06, 0.06, 0.16, 0.01, 1.11, 0.02, 0.9, 0.3, 1.22, 1.71, 0.38, 0.71, 0.32, 0.39, 0.14, 0.32], "other_optical_frequencies_cm-1": [47, 51, 57, 62, 73, 74, 87, 92, 103, 107, 111, 115, 139, 139, 139, 144, 155], "highest_polar_longitudinal_frequency_cm-1": 177}, "structure": {"cell": {"a": 4.475, "b": 14.593, "c": 11.16}, "sites": [["Ag", "4c", 0, 0.4773, 0.25], ["Sr", "4c", 0, 0.7359, 0.25], ["La", "4a", 0, 0, 0], ["Te", "8f", 0, 0.3497, 0.0643], ["Se", "4c", 0, 0.0831, 0.25]], "relaxed_in": "r²SCAN+rVV10", "starting_structure": "a calculated one from the Open Quantum Materials Database"}, "ground_state": {"method": "r²SCAN+rVV10", "program": "dft", "energy_above_hull_meV_per_atom": 32, "magnetic_order": "none"}, "notes_on_the_results": {"notes": ["Of the 7.81 that the ions add to the mean permittivity, 1.71 comes from the vibration at 116 cm⁻¹ (kinetic energy 50% La and 38% Te), 1.22 from that at 113 cm⁻¹ (39% Te, 32% Ag and 25% La) and 1.11 from that at 82 cm⁻¹ (66% Sr, 16% Te and 12% La). The lowest vibration that adds 0.1 or more is at 66 cm⁻¹ (43% Te, 39% Ag and 15% La), and adds 0.16. The polar vibrations' mean frequency, weighted by what each adds and taken over inverse squares, is 107 cm⁻¹. That leaves out those under 59 cm⁻¹, which together add only 0.06.", "The lowest optical vibration's kinetic energy is 43% Te, 31% La and 16% Sr, and the highest one's 89% Se.", "The structure's symmetry forbids piezoelectricity."]}, "run_times": {"this_property": ["r²SCAN+rVV10 finite-difference Γ-point phonons with their ground state (12 atoms, 48 k-points): 72 s on 16 vCPUs (AMD EPYC).", "r²SCAN DFPT permittivity and Born charges with their ground state (12 atoms, 48 k-points, further k-points of its own for the field's response): 64 s on 16 vCPUs (AMD EPYC).", "Together these used 36 vCPU-minutes."]}}